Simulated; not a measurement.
{"step": "RhCp(CO)2* → Rh(cyclo[CCHCHCHCH])(CO)2* + H*", "covered_by": "H*, 8 in the cell, or 5.1 a nm²", "abbreviations": {"Cp": "cyclopentadienyl, C5H5"}, "face": "Rh(111)", "about": "Part of a network of reactions for the thermal atomic layer deposition of Rh on itself. The slab was cut from the crystal at rev-vdW-DF2's lattice (a = 3.811 Å), and is 6.6 Å thick, with its lowest 50% of atoms held. In rev-vdW-DF2's tests of this slab with Cl, CO and an adatom, a finer k-mesh than the energies' moved an energy of adsorption by up to 0.01 eV (0.6%), a wider cell (where the site was the same) by 0.04 eV (2.1%), and more held layers by 0.06 eV (3.0%), where the percentages are of those energies' mean size. The clean slab has no moment in rev-vdW-DF2, but r²SCAN+rVV10 has a magnetic state that is 3 meV an atom lower, which isn't used.", "method": "Plane-wave PAW DFT in our DFT code. rev-vdW-DF2 made the structures and vibrations, from starts that learned potentials proposed, and r²SCAN+rVV10, optB88-vdW and RPBE are single points on those structures. optB88-vdW is close kin to rev-vdW-DF2, so their agreement shows little. RPBE has no dispersion, so it binds large fragments too weakly, to the slab and to each other. A star marks what is adsorbed. Energies are electronic, with no zero-point energy unless they say so. PET-MAD ran with D3 dispersion. The slab is Rh100, with its lowest 50 atoms held, in a cell of 1.57 nm² by 25 Å, with a dipole correction. Its k-mesh is 2×2 shifted for structures and 3×3 for energies, which are extrapolated from a Gaussian smearing of 0.2 eV. Each energy had a search for lower electronic states. rev-vdW-DF2's also tested for a magnet, and the other methods have spin only where it found one. In a bond or a structure the slab's atoms are marked (s) and the layer's (l), and z is from the slab's highest atom under the layer alone. Atoms count as bonded within 1.22 times the sum of their covalent radii plus 0.1 Å, and hollows of different stacking aren't told apart. Wavenumbers are with the slab held still, so by the reduced mass the stretch of a bond to one of its atoms is too low, by up to about half where that atom is much the lighter. The layer is held still too, so the stretch of a heavy atom's bond to one of its light atoms can be several times too low. The layer's copies are spectators, and whatever the equation names is added to them. Every structure has that same count, which stay whole on the slab but are arranged anew, and its energy is taken against the layer alone, as its own search arranged it, which needn't be the lowest way. What is added can squeeze the spectators into the rest of a small cell, which can cost more than on a wide face at this coverage. Only a metal atom that is added, bare or in a complex, may bond to spectators, and not if one of its ligands is their like. Any other bond to one counts as another species, and so as another step. Whether such a layer would form, or last at a process's temperature, isn't tested here. Each reactant and product is at its lowest found, in a cell of its own with the whole layer. But RhCp(CO)2* was sought by landing the free molecule, so a lower form may lie behind a barrier. A path may pass through such a form, and the values still count from the given one.", "the_layer_alone_in_rev-vdW-DF2": {"copies_by_their_bonds": {"H to 3 Rh": 8}}, "search": "The learned potential PET-MAD began 18 scans and 40 guesses with the bonds half made, tried tops in 64 further arrangements of the spectators, and refined the lowest. DFT tried 3 of its lowest paths, and a lower one may exist. Moves between sites, of the spectators too, are taken to be faster than the step.", "known_errors": ["Against 15 barriers of small molecules on Ru, Rh, Ir and NiAl, derived from measurements (three are those of functionals that match molecular beams, one of them RPBE), the mean absolute error was 0.41 eV (46% of the mean size) in rev-vdW-DF2, 0.50 (55%) in r²SCAN+rVV10, 0.35 (39%) in optB88-vdW and 0.16 (18%) in RPBE. On average rev-vdW-DF2 put the 7 from the gas 0.56 eV (77%) too low, the 5 splittings on the surface 0.29 eV (31%) too low and the 3 recombinations 0.28 eV (22%) too high. In rev-vdW-DF2, 29 differences between them of over 0.2 eV (0.87 on average) were 58% off, and 86% had the right sign. So rev-vdW-DF2 missed our pass mark (0.2 eV and 25%, with differences under 50% off and 85% right in sign). RPBE met it. Trends between faces are barely tested. No measured case had a halogen, a precursor or a large ligand, or was on Mo or a silicide.", "In all 26 whole reactions that were checked against tabulated enthalpies (of metal halides, carbonyls and RuO₄), all four methods put the way from the gaseous precursor to the film too far uphill, by a mean 1.6 to 1.9 eV a molecule (47% to 57% of the mean size). Their spread doesn't show this error, and how it's shared among the steps is unknown.", "That check is of clean faces. Among spectators only two values were checked, water's binding among O on Ru and CO's barrier to burning among O on Rh (with 0.44 of a layer, against the measured 0.5), and the mean absolute error was 0.18 eV (20% of the mean size) in rev-vdW-DF2, 0.33 (37%) in r²SCAN+rVV10, 0.18 (21%) in optB88-vdW and 0.27 (30%) in RPBE. These are too few for a pass.", "A lower arrangement may exist. A fragment that is no step's reactant has seldom had such a start.", "Of 161 random states and tops on covered faces, a search twice as long from another seed found one lower by over 0.1 eV for 29 (18%), by 1.12 eV at most, and only a higher one for 25. It found one for 1 of the 2 that had none.", "In 14 random cases with no spin in the narrower cells, VASP's r²SCAN+rVV10 gave the saddles' heights over their two ends within 0.008 eV of this program's on average (1.0% of their mean size), and 0.04 eV at worst."], "outcome": "The top is a saddle that was converged on DFT's forces, with a negative curvature along its mode. DFT relaxations from its two sides gave the structures before and after it. Those could stop at 0.05 eV/Å, so either may be a shelf and no true minimum.", "top_above_the_reactants_eV": {"covered": {"rev-vdW-DF2": 0.6, "r²SCAN+rVV10": 0.52, "optB88-vdW": 0.82, "RPBE": 1.23, "range": "0.71 eV, 90% of their mean size (0.30 eV without RPBE)"}, "clean": {"rev-vdW-DF2": 0.53, "r²SCAN+rVV10": 0.44, "optB88-vdW": 0.75, "RPBE": 1.17}}, "top_above_the_free_molecule_eV": {"covered": {"rev-vdW-DF2": -2.53, "r²SCAN+rVV10": -3.1, "optB88-vdW": -2.31, "RPBE": -0.09, "range": "3.01 eV, 150% of their mean size (0.79 eV without RPBE)", "signs": "agree"}, "clean": {"rev-vdW-DF2": -2.64, "r²SCAN+rVV10": -3.2, "optB88-vdW": -2.43, "RPBE": -0.25}}, "rise_of_the_top_from_the_clean_face_eV": {"rev-vdW-DF2": 0.11, "r²SCAN+rVV10": 0.1, "optB88-vdW": 0.12, "RPBE": 0.16, "range": "0.06 eV, 49% of their mean size (0.02 eV without RPBE)", "signs": "agree"}, "entrance": "PET-MAD pressed the molecule through the layer onto the slab and lifted it off in several ways, and DFT relaxed only the highest point of the lowest one or two, with the height of its centre held and springs that keep its bonds from stretching far, which can raise it. A point whose layer then moved by over 0.8 Å is passed over, so the easiest way in may be lower. It lay 3.2 Å from the slab, and at -0.59 eV against the free molecule in rev-vdW-DF2. So no clear barrier over the gas was seen, but the potential may hide one further in.", "rates": {"about": "By transition-state theory, at kT/h over the highest in free energy of the top and the two sides, with no tunnelling, diffusion or count of equivalent paths. Where two fragments meet, a constant is per site, and is to be multiplied by both coverages. The adsorbate's atoms vibrate harmonically on a rigid slab, with imaginary modes and those under 50 cm⁻¹ raised to that, which understates the entropy of what is loosely bound. They leave out the layer's own vibrations and the entropy of its arrangements. The products apart have no energy here, so no rise to them is counted.", "°C": [200, 300, 400], "forward": {"rev-vdW-DF2_zero_point_change_to_the_top_eV": -0.24, "rev-vdW-DF2_prefactor_over_the_top_at_300_°C_per_s": "7.1e+11", "log10_rate_constant_per_s": {"rev-vdW-DF2": [8.0, 8.7, 9.2], "r²SCAN+rVV10": [8.8, 9.4, 9.8], "optB88-vdW": [5.6, 6.8, 7.6], "RPBE": [1.2, 3.1, 4.5], "range": [7.6, 6.3, 5.3], "range_without_RPBE": [3.2, 2.6, 2.2]}}, "from_the_gas": {"about": "Of an ideal gas that is trapped at every collision, and then either leaves or takes this step, on 15 sites a nm². It assumes a free way to where the path begins, which may be a ready hole in the layer, so the real chance may be orders of magnitude lower.", "collisions_per_site_and_s_at_10_Pa": [5400.0, 4900.0, 4500.0], "log10_chance_per_collision_if_the_way_in_is_free": {"rev-vdW-DF2": [0.0, 0.0, 0.0], "r²SCAN+rVV10": [0.0, 0.0, 0.0], "optB88-vdW": [0.0, 0.0, 0.0], "RPBE": [-3.5, -3.9, -4.1], "range": [3.5, 3.9, 4.1], "range_without_RPBE": [0.0, 0.0, 0.0]}}}, "in_rev-vdW-DF2": {"apart": {"RhCp(CO)2*": "Rh to 3 Rh; C to 1 Rh (×2)", "H*": "H to 3 Rh"}, "along_the_path": {"before": {"eV_against_the_top_on_the_structures_mesh": -0.37, "parting_C2–H3_Å": 1.12, "bonded": "Rh to 3 Rh; C to 1 Rh (×3); C to 3 Rh"}, "top": {"eV_against_the_top_on_the_structures_mesh": 0.0, "parting_C2–H3_Å": 1.59, "bonded": "Rh to 3 Rh; C to 2 Rh; H to 1 Rh; C to 1 Rh (×2); C to 3 Rh"}, "after": {"eV_against_the_top_on_the_structures_mesh": -0.53, "parting_C2–H3_Å": 2.95, "bonded": "Rh to 3 Rh; C to 2 Rh; H to 3 Rh; C to 1 Rh (×2); C to 3 Rh"}}, "at_the_top": {"bonds_to_the_slab_Å": {"Rh1–Rh(s)": [2.62, 2.65, 2.7], "C2–Rh(s)": [2.06, 2.21], "H3–Rh(s)": [1.62], "C10–Rh(s)": [2.16], "C12–Rh(s)": [2.02, 2.06, 2.07], "C14–Rh(s)": [1.98]}, "own_bonds_Å": {"Rh1–C4": 2.24, "C2–C4": 1.49, "Rh1–C6": 2.15, "C4–C6": 1.44, "Rh1–C8": 2.24, "C6–C8": 1.43, "C2–C10": 1.48, "C8–C10": 1.47, "Rh1–O13": 2.3, "C12–O13": 1.23, "Rh1–C14": 2.02, "C14–O15": 1.18}, "bader_charge_e": -0.46, "bader_charges_e": {"Rh1": 0.45, "C2": -0.18, "C4": -0.07, "C6": -0.08, "C8": -0.09, "C10": -0.11, "C12": 0.6, "O13": -1.07, "C14": 0.85, "O15": -1.09}, "work_function_eV": {"the_layer_alone": 5.48, "with_it": 4.99}, "wavenumbers_cm-1": "775i 53 81 105 128 148 171 186 208 213 221 255 309 344 353 365 372 398 410 425 431 511 554 717 763 770 790 858 886 940 977 1029 1050 1073 1195 1250 1331 1355 1487 1818 1848 2932 3108 3116 3131", "to_the_nearest_spectators_Å": ["H5–H(l) 2.52", "H11–H(l) 2.56", "C12–H(l) 3.20"], "structure_Å": "Rh1 0.00 0.00 2.15; C2 0.77 2.60 1.69; H3 0.93 4.17 1.72; C4 -0.25 2.16 2.68; H5 -1.26 2.59 2.74; C6 0.38 1.40 3.72; H7 -0.05 1.14 4.69; C8 1.67 1.04 3.23; H9 2.39 0.43 3.77; C10 2.02 1.91 2.09; H11 2.95 2.49 2.21; C12 1.06 -2.34 1.33; O13 0.88 -2.09 2.52; C14 -1.91 -0.65 2.10; O15 -2.70 -0.84 2.96; Rh(s) 1.12 -0.81 -0.08; Rh(s) -0.26 1.57 0.02; Rh(s) -1.64 -0.77 0.14; Rh(s) 1.05 3.91 0.12; Rh(s) 2.45 1.49 0.02; Rh(s) 2.42 -3.15 0.08; Rh(s) -0.30 -3.15 0.01; H(l) -2.95 3.11 0.94; H(l) 5.10 3.09 0.97; H(l) 3.80 -3.95 1.01"}}, "doubts": ["Some of these results are doubtful; see the notes after them."], "notes_on_the_results": {"doubts": ["On PET-MAD 7 of 64 starts of RhCp(CO)2* on the clean face broke up, so it may split as it lands. Its state is only the lowest that stayed whole."]}, "run_times": ["a search for a fragment's layers with the learned potential PET-MAD (137 atoms): 1,607 s on 16 vCPUs (AMD EPYC).", "anneals by molecular dynamics, and relaxations with a learned potential, and not DFT (108 atoms): 67 s on one shared H100.", "relaxations with a learned potential, and not DFT (108 atoms): 1 s on one shared H100.", "rev-vdW-DF2 relaxation of a slab in our DFT code, 4 runs (108 atoms): 54 to 100 s each on 16 vCPUs (AMD EPYC, Intel Xeon).", "rev-vdW-DF2 single point on a slab in our DFT code, with a search for lower electronic states, 3 runs (108 atoms): 47 to 782 s each on 16 vCPUs (AMD EPYC).", "a search for a fragment's poses with the learned potential PET-MAD (115 atoms): 945 s on 16 vCPUs (AMD EPYC).", "a search for a step's saddles with the learned potential PET-MAD, 2 runs (115 to 123 atoms): 1,608 to 1,776 s each on 16 vCPUs (AMD EPYC).", "a search for a fragment's poses among spectators with the learned potential PET-MAD (123 atoms): 1,329 s on 16 vCPUs (AMD EPYC).", "rev-vdW-DF2 search for a saddle and its ends in our DFT code, with the learned potential PET-MAD choosing the steps (123 atoms): 2,007 s on 16 vCPUs (AMD EPYC).", "r²SCAN+rVV10 single point on a slab in our DFT code, with a search for lower electronic states, 2 runs (108 to 123 atoms): 353 to 371 s each on 16 vCPUs (AMD EPYC).", "optB88-vdW single point on a slab in our DFT code, with a search for lower electronic states, 2 runs (108 to 123 atoms): 99 to 103 s each on 16 vCPUs (AMD EPYC).", "RPBE single point on a slab in our DFT code, with a search for lower electronic states, 2 runs (108 to 123 atoms): 66 to 98 s each on 16 vCPUs (AMD EPYC).", "a run of our DFT code that needed more memory (123 atoms): 1,005 s on 16 vCPUs (AMD EPYC).", "rev-vdW-DF2 single point on a slab in our DFT code, with a search for lower electronic states (123 atoms): 370 s on 32 vCPUs (AMD EPYC).", "rev-vdW-DF2 force constants of an adsorbate by finite differences in our DFT code, 3 runs (123 atoms): 895 to 1,262 s each on 16 vCPUs (AMD EPYC)."]}